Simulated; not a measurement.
{"material": "amorphous C₄₃H₃₂B₂₅ at 2.374 g/cm³", "nominal_atomic_percent": {"B": 25.0, "C": 43.0, "H": 32.0}, "how_its_cells_were_made": "Learned potentials (NEPs) cooled 6 melts of about 130 atoms (starting temperature 3800 to 4000 K) at 140 to 560 K/ps, at the stated density. Of several coolings of each, the amorphous one of lowest energy was annealed by the learned potential PET-MAD. The amorphous ones were 6 from NEP89. VASP, in r²SCAN+rVV10 without spin, then relaxed each glass's atoms at 0 K. Springs hindered gas molecules from forming while it was hot. The density is an input. So fast a quench leaves far more dangling bonds than a real film has, and the composition may really crystallise or unmix.", "cell": "Number 4 of 6. One cell's values scatter about the glass's.", "atoms_in_the_cell": {"B": 33, "C": 55, "H": 41}, "structure": {"method": "A learned potential's quench, last relaxed in r²SCAN+rVV10 by our DFT code.", "cubic_cell_side_angstrom": 9.047, "positions_angstrom": {"B": [[7.29, 4.79, 3.76], [4.46, 8.59, 3.01], [2.12, 4.44, 7.58], [7.4, 4.16, 6.54], [1.93, 7.61, 7.78], [2.65, 5.5, 5.19], [2.88, 1.15, 5.15], [5.96, 7.54, 7.7], [6.25, 4.01, 8.04], [5.84, 0.21, 5.71], [1.28, 0.79, 0.18], [1.82, 2.15, 6.05], [7.06, 2.84, 4.61], [5.41, 1.61, 4.49], [2.46, 2.91, 8.79], [8.56, 6.72, 2.85], [7.9, 7.28, 0.27], [1.02, 6.53, 6.15], [4.24, 8.52, 5.79], [5.5, 8.18, 4.32], [4.37, 5.52, 0.12], [8.97, 8.03, 5.04], [3.87, 7.71, 4.31], [0.63, 8.46, 1.75], [7.78, 0.16, 3.84], [5.22, 4.66, 5.42], [7.17, 3.22, 2.56], [4.7, 4.46, 2.86], [7.28, 5.31, 7.83], [1.97, 1.9, 2.31], [1.97, 4.04, 2.92], [8.83, 8.8, 7.54], [3.9, 3.06, 7.51]], "C": [[4.88, 4.68, 7.97], [6.29, 2.61, 7.51], [6.4, 0.46, 4.3], [4.29, 4.66, 6.71], [7.53, 0.6, 7.57], [3.03, 5.19, 0.87], [7.34, 6.67, 7.16], [8.73, 5.25, 3.25], [2.05, 8.13, 2.32], [7.43, 1.93, 7.9], [5.09, 1.56, 1.96], [8.61, 2.76, 8.24], [6.21, 4.34, 2.43], [3.06, 1.29, 3.49], [0.62, 4.52, 0.74], [0.76, 6.68, 7.69], [3.63, 6.22, 4.07], [2.37, 2.96, 7.2], [5.11, 0.75, 7.99], [0.13, 0.72, 1.22], [2.95, 5.52, 6.75], [6.27, 0.01, 7.27], [4.93, 0.05, 1.67], [6.57, 7.06, 4.14], [8.79, 3.47, 6.91], [4.45, 1.92, 3.26], [4.55, 5.17, 4.2], [7.97, 7.64, 3.95], [6.58, 5.23, 1.3], [8.91, 7.21, 1.43], [8.59, 3.05, 1.93], [8.49, 7.33, 7.88], [4.54, 7.38, 6.87], [2.92, 8.77, 3.36], [8.48, 3.63, 0.41], [0.48, 4.3, 2.29], [8.58, 2.41, 4.64], [6.25, 8.6, 1.19], [7.26, 4.56, 0.14], [2.07, 4.28, 4.51], [5.52, 6.25, 0.91], [0.32, 1.74, 2.29], [2.61, 8.54, 4.92], [3.29, 6.83, 7.49], [0.24, 2.37, 5.95], [8.91, 1.24, 3.72], [4.93, 1.95, 7.14], [1.34, 0.02, 7.85], [4.53, 1.23, 5.8], [6.74, 4.34, 5.17], [3.36, 4.3, 2.06], [6.29, 7.41, 0.27], [2.39, 1.7, 0.75], [1.44, 7.58, 5.06], [1.99, 4.4, 0.1]], "H": [[8.96, 1.45, 6.41], [6.19, 1.71, 2.0], [3.33, 1.2, 0.56], [4.88, 6.6, 6.18], [0.29, 5.49, 0.46], [4.22, 2.99, 3.37], [0.25, 5.34, 4.17], [6.28, 6.49, 3.25], [4.79, 2.19, 1.12], [3.94, 3.23, 8.79], [7.45, 6.7, 6.09], [2.0, 7.08, 2.55], [5.41, 1.05, 8.96], [0.32, 5.69, 5.71], [1.21, 3.91, 5.04], [4.21, 0.15, 8.05], [0.71, 6.63, 1.1], [0.42, 2.11, 8.35], [8.19, 0.65, 0.83], [2.9, 3.61, 4.82], [4.17, 8.92, 0.92], [5.98, 2.5, 5.18], [3.5, 6.61, 8.57], [8.99, 3.28, 4.14], [8.64, 8.78, 5.95], [3.55, 3.37, 1.55], [6.73, 0.37, 0.68], [3.13, 6.12, 3.12], [6.88, 8.42, 2.06], [2.61, 6.14, 1.21], [1.93, 0.69, 7.22], [5.06, 6.62, 1.84], [6.51, 6.39, 4.97], [2.61, 8.14, 1.38], [0.51, 4.26, 6.96], [1.43, 6.99, 4.14], [0.78, 0.81, 4.12], [2.02, 2.83, 3.14], [0.77, 5.67, 8.04], [6.79, 2.4, 3.41], [7.35, 5.86, 1.72]]}}, "density": {"method": "It's an input.", "g_per_cm3": 2.37}, "pressure": {"method": "The static pressure at that density, in r²SCAN+rVV10 by our DFT code.", "known_error": "It was within 1.5 GPa of VASP's in 19 films. It depends on the quench, and isn't a prediction of a deposited film's stress.", "caution": "Some of these results are doubtful; see the notes after them.", "gpa": 19.2, "notes_on_the_results": {"caution": ["At this density the quenched network is strongly compressed, so the values below aren't those of a film that is free of stress."]}}, "thermal_conductivity": {"method": "Calculated by the harmonic theory of Allen and Feldman, in r²SCAN+rVV10 without spin, by our plane-wave PAW DFT code. That relaxed the cell's atoms again at its volume, to 0.003 eV/Å, and found its force constants by perturbation theory, at 500 eV and the k-point (¼, ¼, ¼). They were interpolated to 4×4×4 wavevectors, with the long-ranged forces of the Born charges. A mode's diffusivity sums its couplings to the others by the heat flux, and we gave that sum's delta function a Gaussian's standard deviation of 2.4 meV, which is four spacings of the lower half of the modes. The modes have Bose–Einstein statistics, and the structure is frozen at every temperature. Anharmonicity, the long free paths of sound waves, any electrons' heat and a film's interfaces are left out.", "known_error": "It failed its check, and can read far too low. For 17 films of silicon nitride, silicon and carbon at room temperature, it gave a median 0.7 of the measured value, and 0.4 to 1.0 for eight in ten. It told them apart no better than one constant does. Hydrogenated silicon came out at a third of the measured value, and a bulk diamond-like carbon at under a tenth. Three carbon films read 0.8 to 1.5 at room temperature, and 0.4 to 0.9 at 100 K.", "cautions": ["Some of these results are doubtful; see the notes after them."], "at_300_k_w_per_m_k": 1.65, "along_x_y_and_z_at_300_k_w_per_m_k": [1.81, 1.45, 1.68], "by_temperature_w_per_m_k": {"100 K": 0.466, "150 K": 0.827, "200 K": 1.15, "250 K": 1.43, "300 K": 1.65, "400 K": 1.97, "500 K": 2.18, "600 K": 2.32}, "notes_on_the_results": {"cautions": ["In this cell, halving or doubling the Gaussian changes the value at 300 K by 11%.", "In this cell, halving or doubling the Gaussian changes the value at 100 K by 32%."]}}, "dielectric_response": {"method": "Perturbation theory in r²SCAN+rVV10 by our DFT code, on a shifted 2×2×2 mesh, with the ions' part from the harmonic modes at Γ. One soft mode can dominate that part in a cell.", "known_error": "These weren't checked against measurements, and defect levels in a quenched cell's gap can inflate them. In 16 cells the electronic constant was a median 7% above that of a method in VASP, and the static one 11%.", "electronic_dielectric_constant": 10.4, "static_dielectric_constant": 14.0, "mean_born_charges_e": {"B": 1.22, "C": -0.68, "H": -0.07}}, "run_times": ["r²SCAN+rVV10 relaxation, perturbation theory with a field and Allen–Feldman sums in our DFT code (129 atoms): 407 s on 16 vCPUs (AMD EPYC)."]}